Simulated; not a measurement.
{"subject": "Diffusion of one Ru adatom at a B step (with a triangular microfacet) of Au(111)", "series": ["Adatoms at a B step (with a triangular microfacet) of Au(111), in which the adatom changes", "Ru adatoms at a B step (with a triangular microfacet) of metals' close-packed faces, in which the substrate's metal changes"], "substrate": "The cell has Au₉₆ and one adatom, in 11.60 × 13.60 Å at 90°, and is 25.6 Å high. It was cut from the fcc crystal (a = 4.101 Å in r²SCAN+rVV10), with close-packed rows along x, and its lowest 48 atoms are held. The slab is the vicinal (3 3 2) face, whose straight steps have no kinks and lie only five or six rows apart. The clean slab was relaxed in each semilocal method, also from one random shake, which found nothing lower by over 0.02 eV. No other reconstruction was tried, whatever the real face does.", "method": {"r²SCAN+rVV10": "Plane-wave PAW in the DFT code, with a cutoff of 450 eV (the middle of a smooth one), 3 × 3 k-points centred on Γ, Gaussian smearing of 0.15 eV extrapolated to zero, and a dipole correction. Spin is collinear, with a free moment. Each site and saddle is converged to 0.03 eV/Å on DFT's own forces, and each saddle's DFT curvature along its path is negative or nearly zero, unless a doubt says otherwise. Forces had an SCF tolerance of 1e-6 eV an atom, which is looser than the default. Each energy had the default, and the program's search for lower electronic states.", "PBEsol": "Converged in the same way at its own lattice constant (-0.4%), with a cutoff of 420 eV. Its points began at r²SCAN+rVV10's, and it had no search of its own for other sites or paths.", "RPBE": "Converged in the same way at its own lattice constant (+2.4%), with a cutoff of 420 eV. r²SCAN+rVV10's points didn't give its barriers, so it had a search of its own, from those paths.", "search": "The learned potential PET-MAD-S v1.6.0 and then PET-OMat-S v1.0.0, corrected to this case's 50 r²SCAN+rVV10 points, proposed the structures. From 19 unlike places it found 6 sites and traced 6 paths between sites, and 2 exchanges with one surface atom, of which DFT followed the lowest if it came within about 0.6 eV of the hops. Every energy here is DFT's, but which sites a saddle joins, and the stability of each point in other directions, rest on that corrected potential.", "left_out": "The energies have no zero-point or thermal part, and no spin–orbit coupling. The cell is neutral, and the surface has no defects but those named."}, "known_errors": ["Against 5 measured barriers along steps, r²SCAN+rVV10's median error is 35% (0.27 eV), and against 10 measured Ehrlich–Schwoebel barriers it is 0.15 eV (120% of their mean size), with 0.68 eV the worst. PBEsol's are 39% and 136%, and RPBE's 30% and 98%. Always guessing the median measured value would err by 18% and 0.05 eV (44%), so both miss our marks. It was noticed afterwards that one measured descent probably counts from a trap at the step's brink. Counted so, r²SCAN+rVV10's median error falls to 0.10 eV (85%), which still misses. Real steps have kinks, at which descent can be easier. On flat faces, mostly of metals, r²SCAN+rVV10's barriers have a median error of 26% against 87 measurements, which misses our mark of 20%.", "Against 26 measured adsorption energies of metal atoms, nearly all on metals, r²SCAN+rVV10's median error is 26% (0.53 eV; always guessing the measured median gives 15%), and it binds too strongly in 21. That misses our mark of 10%.", "A harder search from other starts, begun on another potential, was made for 7 random cases of this sort (1 slower one had not ended, and may do worse). It changed none of 27 barriers by over 0.03 eV, and 1 more had a value in only one of the searches. Rearranged structures are only met by chance, and it met one over 0.1 eV below the usual search's lowest in none of those cases.", "In 4 random cases at steps, one more layer with a finer k-mesh and more vacuum changed barriers by a mean of 0.02 eV (4% of their mean size) and at most 0.05 eV, and adsorption energies by a mean of 0.01 eV (1% or less of their mean size) and at most 0.01 eV. It changed one case's Ehrlich–Schwoebel barriers by more, from +0.09 to -0.06 eV by a hop, and from -0.07 to -0.16 by exchange. Wider terraces weren't tried. "], "meanings": "An adsorption energy is from the clean slab and the free atom, and is negative where the atom binds. The terrace's hop runs along the step, between the first and second rows behind the edge's own. A barrier for descending counts from the lowest site at the brink, or from the terrace's if the brink has none. An Ehrlich–Schwoebel barrier is the descent's saddle less that of the terrace's hop. In an exchange the adatom takes the place of an atom of the edge, and pushes it out to the step's foot. Exchange on the terrace and along the foot isn't covered, though on some (100) faces it is the terrace's easier move.", "doubts": ["Some of these results are doubtful; see the notes after them."], "energies_eV": {"barrier for hopping on the terrace": {"r²SCAN+rVV10": 0.112, "PBEsol": 0.114}, "barrier for hopping along the step's foot": {"r²SCAN+rVV10": 0.58, "PBEsol": 0.638, "RPBE": 0.507}, "barrier for descending by a hop": {"r²SCAN+rVV10": 0.555, "PBEsol": 0.582, "RPBE": 0.311}, "Ehrlich–Schwoebel barrier, by a hop": {"r²SCAN+rVV10": 0.397, "PBEsol": 0.362, "RPBE": 0.128}, "barrier for descending by exchange": {"r²SCAN+rVV10": 0.033, "PBEsol": 0.03, "RPBE": 0.008}, "Ehrlich–Schwoebel barrier, by exchange": {"r²SCAN+rVV10": -0.125, "PBEsol": -0.191, "RPBE": -0.174}, "energy at the step's foot, from the terrace": {"r²SCAN+rVV10": -1.019, "PBEsol": -1.105, "RPBE": -0.774}, "adsorption energy at the step's foot": {"r²SCAN+rVV10": -4.242, "PBEsol": -4.777, "RPBE": -3.322}}, "not_found": ["The adsorption energy in the rearranged structure isn't given in r²SCAN+rVV10, as a structure that it uses has a whole endless row of the surface slid along, which only so small a cell allows."], "agreement_between_methods": ["The barrier for hopping along the step's foot spans 0.131 eV among these 3 methods, or 23% of their mean size.", "The adsorption energy at the step's foot spans 1.455 eV among these 3 methods, or 35% of their mean size.", "Of descent by a hop and descent by exchange, descent by exchange is lower in r²SCAN+rVV10, PBEsol and RPBE.", "They agree on the sign of each energy that more than one of them gives."], "rates_per_second": {"about": "At 25, 100, 250 and 400 °C, for crossing one copy of that saddle from the site that its barrier counts from, by transition-state theory with no tunnelling or recrossing. Every method takes r²SCAN+rVV10's prefactors, which treat the adatom alone, on a held slab, as a quantum harmonic oscillator. The prefactors haven't been checked against measurements, and an error of 0.1 eV in a barrier changes a rate 49-fold at 25 °C and 5.6-fold at 400 °C.", "hopping on the terrace": {"prefactor": "2.2e12, 2.2e12, 2.2e12, 2.2e12 (from vibrations of 1.9, 3.6 and 4.7 THz at the site, and 3.3 and 4.5 THz across the saddle)", "note": "The barrier is under 3 kT from 250 °C in r²SCAN+rVV10 and PBEsol, and from 400 °C in RPBE. The motion is then no longer by separate hops, and the rate is only a scale.", "r²SCAN+rVV10": "2.8e10, 6.8e10, 1.8e11, 3.2e11", "PBEsol": "2.6e10, 6.4e10, 1.8e11, 3.1e11", "RPBE": "7.9e9, 2.4e10, 8.9e10, 1.8e11", "fastest_over_slowest": "3.6, 2.8, 2.1, 1.8"}, "hopping along the step's foot": {"prefactor": "2.7e12, 2.7e12, 2.7e12, 2.7e12 (from vibrations of 2.8, 4.1 and 4.5 THz at the site, and 4.1 and 4.8 THz across the saddle)", "r²SCAN+rVV10": "4.2e2, 3.9e4, 6.9e6, 1.2e8", "PBEsol": "4.4e1, 6.5e3, 1.9e6, 4.5e7", "RPBE": "7.2e3, 3.8e5, 3.5e7, 4.3e8", "fastest_over_slowest": "1.6e2, 59, 18, 9.6"}, "descending by a hop": {"prefactor": "2.2e12, 2.2e12, 2.2e12, 2.2e12 (from vibrations of 2.8, 3.1 and 4.7 THz at the site, and 4.2 and 4.4 THz across the saddle)", "r²SCAN+rVV10": "9.3e2, 7.2e4, 1.0e7, 1.6e8", "PBEsol": "3.3e2, 3.1e4, 5.5e6, 9.8e7", "RPBE": "1.2e7, 1.4e8, 2.3e9, 1.1e10", "fastest_over_slowest": "3.8e4, 4.6e3, 4.1e2, 1.1e2"}, "descending by exchange": {"prefactor": "2.2e12, 2.2e12, 2.2e12, 2.2e12 (assumed to be that for hopping on the terrace, so these rates may be tenfold off or more)", "note": "The barrier is under 3 kT from 25 °C in r²SCAN+rVV10, PBEsol and RPBE. The motion is then no longer by separate hops, and the rate is only a scale.", "r²SCAN+rVV10": "6.2e11, 8.0e11, 1.1e12, 1.3e12", "PBEsol": "6.9e11, 8.7e11, 1.1e12, 1.3e12", "RPBE": "1.6e12, 1.7e12, 1.9e12, 1.9e12", "fastest_over_slowest": "2.6, 2.2, 1.7, 1.5"}}, "sites_and_saddles_in_r²SCAN+rVV10": {"terrace site": {"nearest_neighbours_A": "2 Au at 2.58, 1 Au at 2.81, 1 Au at 2.90", "distance_beyond_the_edge's_row_A": -4.96, "height_over_the_edge's_row_A": 2.04, "most_displaced_atom_of_the_slab": "Au, by 0.31 Å", "adatom's_Bader_charge_e": 0.48, "adatom's_Hirshfeld_moment_muB": 2.84, "cell's_moment_muB": 3.01, "change_in_the_work_function_eV": -0.4, "atoms_around_the_adatom_A": "Ru 0.00 0.00 0.00; Au -1.66 0.49 -1.92; Au 1.66 0.49 -1.92; Au 0.00 -1.91 -2.06; Au 0.00 2.67 -1.11; Au -2.94 -1.97 -2.23; Au 2.94 -1.97 -2.23"}, "saddle on the terrace": {"energy_over_the_terrace_site_eV": 0.112, "nearest_neighbours_A": "1 Au at 2.59, 1 Au at 2.60, 1 Au at 2.71", "distance_beyond_the_edge's_row_A": -3.85, "height_over_the_edge's_row_A": 2.06, "most_displaced_atom_of_the_slab": "Au, by 0.24 Å", "adatom's_Bader_charge_e": 0.47, "adatom's_Hirshfeld_moment_muB": 2.88, "cell's_moment_muB": 3.03, "change_in_the_work_function_eV": -0.44, "adatom's_rough_share_of_the_motion_along_the_path": 0.57, "atoms_around_the_adatom_A": "Ru 0.00 0.00 0.00; Au -1.26 -0.73 -2.14; Au 0.41 1.95 -1.67; Au 1.79 -0.64 -1.93; Au -2.52 1.69 -1.46; Au 0.31 -3.04 -2.42; Au 3.26 1.77 -1.57"}, "site at the brink": {"energy_over_the_terrace_site_eV": -0.045, "nearest_neighbours_A": "1 Au at 2.58, 2 Au at 2.61", "distance_beyond_the_edge's_row_A": -0.7, "height_over_the_edge's_row_A": 1.97, "most_displaced_atom_of_the_slab": "Au, by 0.18 Å", "adatom's_Bader_charge_e": 0.44, "adatom's_Hirshfeld_moment_muB": 2.83, "cell's_moment_muB": 2.9, "change_in_the_work_function_eV": -0.45, "atoms_around_the_adatom_A": "Ru 0.00 0.00 0.00; Au -0.01 -1.48 -2.12; Au 1.57 1.13 -1.75; Au -1.58 1.13 -1.75; Au 2.88 -1.39 -2.03; Au -2.90 -1.39 -2.03"}, "saddle of the descent by a hop": {"energy_over_the_terrace_site_eV": 0.509, "nearest_neighbours_A": "2 Au at 2.55, 1 Au at 2.78", "distance_beyond_the_edge's_row_A": 0.64, "height_over_the_edge's_row_A": 1.76, "most_displaced_atom_of_the_slab": "Au, by 1.51 Å, with its neighbours 2 Au at 2.72, 2 Au at 2.76, 1 Ru at 2.78 Å", "adatom's_Bader_charge_e": 0.44, "adatom's_Hirshfeld_moment_muB": 2.78, "cell's_moment_muB": 2.77, "change_in_the_work_function_eV": -0.44, "adatom's_rough_share_of_the_motion_along_the_path": 0.77, "atoms_around_the_adatom_A": "Ru 0.00 0.00 0.00; Au -1.75 -0.37 -1.81; Au 1.75 -0.37 -1.81; Au 0.00 1.73 -2.18; Au 0.00 -2.63 -2.01; Au -2.96 -2.79 -2.09; Au 2.96 -2.79 -2.09"}, "saddle of the descent by exchange": {"energy_over_the_terrace_site_eV": -0.013, "nearest_neighbours_A": "1 Au at 2.54, 1 Au at 2.58, 1 Au at 2.72, 1 Au at 2.82", "distance_beyond_the_edge's_row_A": -0.85, "height_over_the_edge's_row_A": 1.64, "most_displaced_atom_of_the_slab": "Au, by 0.91 Å, with its neighbours 1 Ru at 2.54, 1 Au at 2.66, 1 Au at 2.72, 1 Au at 2.82 Å", "adatom's_Bader_charge_e": 0.47, "adatom's_Hirshfeld_moment_muB": 2.79, "cell's_moment_muB": 2.92, "change_in_the_work_function_eV": -0.31, "adatom's_rough_share_of_the_motion_along_the_path": 0.3, "atoms_around_the_adatom_A": "Ru 0.00 0.00 0.00; Au -0.58 2.01 -1.42; Au 1.14 -1.50 -1.76; Au -1.79 -1.29 -1.59; Au 2.25 1.06 -1.33; Au -3.26 1.12 -1.42; Au -0.41 0.20 -3.86"}, "site at the step's foot": {"energy_over_the_terrace_site_eV": -1.019, "nearest_neighbours_A": "1 Au at 2.60, 1 Au at 2.73, 1 Au at 2.74, 2 Au at 2.75", "distance_beyond_the_edge's_row_A": 2.38, "height_over_the_edge's_row_A": -0.2, "most_displaced_atom_of_the_slab": "Au, by 0.47 Å", "adatom's_Bader_charge_e": 0.51, "adatom's_Hirshfeld_moment_muB": 2.71, "cell's_moment_muB": 2.84, "change_in_the_work_function_eV": -0.13, "atoms_around_the_adatom_A": "Ru 0.00 0.00 0.00; Au 0.00 -0.95 -2.42; Au 1.46 -2.31 -0.14; Au -1.47 -2.30 -0.14; Au 1.47 1.68 -1.60; Au -1.47 1.68 -1.60; Au 2.91 -0.72 -2.03; Au -2.91 -0.72 -2.03"}, "saddle along the step's foot": {"energy_over_the_terrace_site_eV": -0.439, "nearest_neighbours_A": "1 Au at 2.59, 1 Au at 2.63, 2 Au at 2.73", "distance_beyond_the_edge's_row_A": 2.31, "height_over_the_edge's_row_A": -0.1, "most_displaced_atom_of_the_slab": "Au, by 0.37 Å", "adatom's_Bader_charge_e": 0.49, "adatom's_Hirshfeld_moment_muB": 2.77, "cell's_moment_muB": 2.83, "change_in_the_work_function_eV": -0.15, "adatom's_rough_share_of_the_motion_along_the_path": 0.73, "atoms_around_the_adatom_A": "Ru 0.00 0.00 0.00; Au 0.00 -2.58 -0.07; Au 0.00 1.86 -1.86; Au -1.48 -0.74 -2.18; Au 1.48 -0.74 -2.18; Au -2.86 -2.34 -0.25; Au 2.86 -2.34 -0.25; Au 2.90 1.72 -1.77; Au -2.90 1.73 -1.77"}, "rearranged structure": {"energy_over_the_terrace_site_eV": -1.235, "nearest_neighbours_A": "1 Au at 2.63, 2 Au at 2.69, 1 Au at 2.77, 2 Au at 2.84, 1 Au at 2.85, 1 Au at 2.86, 1 Au at 3.12, 1 Au at 3.13", "distance_beyond_the_edge's_row_A": 3.26, "height_over_the_edge's_row_A": -2.05, "most_displaced_atom_of_the_slab": "Au, by 1.81 Å, with its neighbours 2 Au at 2.73, 1 Au at 2.77, 1 Au at 2.80, 1 Au at 2.82, 1 Ru at 2.84, 1 Au at 2.96, 1 Au at 2.97, 1 Au at 3.02 Å", "adatom's_Bader_charge_e": 0.49, "adatom's_Hirshfeld_moment_muB": 2.07, "cell's_moment_muB": 2.29, "change_in_the_work_function_eV": 0.1, "atoms_around_the_adatom_A": "Ru 0.00 0.00 0.00; Au -0.02 -2.47 -0.90; Au 1.45 2.23 0.37; Au -1.45 2.23 0.37; Au -0.01 1.61 -2.26; Au 2.84 -0.12 -0.09; Au -2.84 -0.12 -0.09; Au 1.49 -2.03 1.33; Au -1.50 -2.03 1.34; Au 1.46 -0.82 -2.63; Au -1.48 -0.82 -2.64; Au 2.91 1.64 -2.30; Au -2.92 1.64 -2.30"}}, "clean_surface": {"work_function_eV": {"r²SCAN+rVV10": 5.19, "PBEsol": 5.21, "RPBE": 4.96}}, "free_atom": {"moment_muB": {"r²SCAN+rVV10": 4.0, "PBEsol": 4.0, "RPBE": 4.0}}, "notes_on_the_results": {"doubts": ["RPBE converged on a lower minimum than the one given, which the search's last paths don't include, so it may have missed a lower site.", "The search met a structure in which the atom has gone beneath the surface, or displaced or reacted with its atoms, and which is 0.22 eV lower in r²SCAN+rVV10 and 0.73 eV lower in RPBE. So any barriers are those of a metastable adatom, and the barrier to that structure, which wasn't calculated, may be lower.", "The separate search in RPBE gave a lower barrier for descending by a hop. Its saddle isn't quite r²SCAN+rVV10's, so the difference may be a missed path's, and not the functional's.", "At the rearranged structure an atom far from the adatom has moved by 1.6 Å, so its energy probably depends on the cell's size."]}, "run_times": ["r²SCAN+rVV10 relaxation of a bulk metal in the DFT code (1 atoms): 8 s on 8 vCPUs (AMD EPYC).", "r²SCAN+rVV10 relaxation of a clean slab (96 atoms): 1,033 s on 16 vCPUs (Intel Xeon).", "search for sites and paths on the learned potential PET-MAD-S v1.6.0 (97 atoms): 834 s on 8 vCPUs (AMD EPYC).", "r²SCAN+rVV10 single points that steer the search in the DFT code, 10 runs (97 atoms): 244 to 2,466 s each on 16 vCPUs (AMD EPYC, Intel Xeon, Intel Xeon 6975P-C, Intel Xeon Platinum 8488C).", "search for sites and paths on the learned potential PET-OMat-S v1.0.0, corrected to the DFT points so far, 8 runs (97 atoms): 194 to 558 s each on 8 vCPUs (AMD EPYC).", "r²SCAN+rVV10 points that settle a minimum, and its search for lower states, in the DFT code, 5 runs (97 atoms): 993 to 2,675 s each on 16 vCPUs (AMD EPYC, Intel Xeon).", "convergence of a site or saddle in the DFT code, with no result as it ran out of memory, 6 runs: 861 to 5,189 s each on 16 vCPUs (AMD EPYC, Intel Xeon).", "r²SCAN+rVV10 points that settle a saddle, and its search for lower states, in the DFT code, 6 runs (97 atoms): 574 to 7,282 s each on 32 vCPUs (AMD EPYC, Intel Xeon).", "r²SCAN+rVV10 single point of a clean slab, with the search for lower states, in the DFT code (96 atoms): 1,670 s on 16 vCPUs (Intel Xeon).", "r²SCAN+rVV10 states of a free atom in the DFT code (1 atoms): 40 s on 8 vCPUs (AMD EPYC).", "r²SCAN+rVV10 single points for the adatom's vibrations in the DFT code, 6 runs (97 atoms): 1,187 to 3,302 s each on 16 vCPUs (AMD EPYC, AMD EPYC 9755, Intel Xeon, Intel Xeon 6975P-C).", "PBEsol relaxation of a bulk metal in the DFT code (1 atoms): 7 s on 8 vCPUs (AMD EPYC).", "PBEsol relaxation of a clean slab, 2 runs (96 atoms): 101 to 1,015 s each on 16 vCPUs (Intel Xeon, Intel Xeon 6975P-C).", "PBEsol single point of a clean slab, with the search for lower states, in the DFT code (96 atoms): 1,478 s on 16 vCPUs (Intel Xeon).", "PBEsol states of a free atom in the DFT code (1 atoms): 14 s on 8 vCPUs (AMD EPYC).", "PBEsol points that settle a minimum, and its search for lower states, in the DFT code, 3 runs (97 atoms): 364 to 1,023 s each on 16 vCPUs (AMD EPYC, Intel Xeon).", "PBEsol points that settle a saddle, and its search for lower states, in the DFT code, 5 runs (97 atoms): 736 to 1,168 s each on 16 vCPUs (AMD EPYC, Intel Xeon).", "RPBE relaxation of a bulk metal in the DFT code (1 atoms): 7 s on 8 vCPUs (AMD EPYC).", "RPBE relaxation of a clean slab, 2 runs (96 atoms): 78 to 1,030 s each on 16 vCPUs (AMD EPYC, Intel Xeon Platinum 8488C).", "RPBE single point of a clean slab, with the search for lower states, in the DFT code (96 atoms): 596 s on 16 vCPUs (Intel Xeon).", "RPBE states of a free atom in the DFT code (1 atoms): 16 s on 8 vCPUs (AMD EPYC).", "RPBE points that settle a minimum, and its search for lower states, in the DFT code, 5 runs (97 atoms): 465 to 3,838 s each on 16 vCPUs (AMD EPYC, Intel Xeon).", "RPBE points that settle a saddle, and its search for lower states, in the DFT code, 6 runs (97 atoms): 890 to 6,694 s each on 16 vCPUs (AMD EPYC, Intel Xeon).", "RPBE single points that steer the search in the DFT code, 4 runs (97 atoms): 323 to 796 s each on 16 vCPUs (AMD EPYC, Intel Xeon, Intel Xeon 6975P-C)."]}